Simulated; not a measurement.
{"formula": "Ga3AlN4", "space_group": "Cm", "property": "point defect", "of": {"defect": "Ga on Al's site"}, "method": {"name": "HSE06 supercell at one k-point, with the atoms held where r²SCAN left them after a search in PBEsol, and corrected for its size", "program": "VASP 6.6.1, with our DFT code for the band gap and the permittivities, and pydefect 0.10.1 for the correction", "known_error": "This sort of defect wasn't checked systematically, but donors' levels deeper than 0.1 eV were 0.3 eV from measured ones on average, and anion vacancies' 0.5 eV."}, "notes": ["Charges from +2 to −2 were calculated, in a supercell of 72 atoms whose images lie 9.5 Å apart. There, at one mean-value k-point, away from Γ, VASP relaxed 15 defect structures with PBEsol, and then, with r²SCAN, the best at each charge that the defect held. A relaxation stops, often at its first step in the second functional, once it is predicted to gain under 4 meV more in the first or 8 meV in the second, and that gain is counted. One that runs out of steps may have up to 50 meV left. The size correction (after Kumagai and Oba) uses a static permittivity of 9.0 to 10.1 by axis.", "VASP then ran HSE06 on one of the defect's structures and on the perfect cell, with the atoms held. Those are the states that were stable in r²SCAN or might become so, and the hybrid hasn't tested any other charge. The valence-band top is the perfect cell's highest level, moved by r²SCAN's step from its k-point to the true top, and the gap of 3.7 eV is HSE06's by our DFT code.", "An electron that might trap itself beside it wasn't sought. Only the nearest neighbours are listed, so longer bonds may be left out.", "The remaining notes are on the crystal's structure and ground state.", "The gap in r²SCAN is typically 20 to 30% too narrow, by our tests."], "caution": "Some of these results are doubtful; see the notes after them.", "structure": {"cell": {"a": 11.647, "b": 3.164, "c": 5.477, "beta": 118.05}, "sites": [["Ga", "2a", 0, 0, 0], ["Ga", "2a", 0.2487, 0, 0.5817], ["Ga", "2a", 0.498, 0, 0.4964], ["Al", "2a", 0.7482, 0, 0.0808], ["N", "2a", 0.1908, 0, 0.1837], ["N", "2a", 0.4379, 0, 0.7712], ["N", "2a", 0.6879, 0, 0.6937], ["N", "2a", 0.9332, 0, 0.2651]], "relaxed_in": "r²SCAN", "starting_structure": "an ordered model of a disordered alloy, made by putting other elements into a structure from the Materials Project or the Crystallography Open Database and relaxing it with the learned potential PET-OMat"}, "values": {"host_band_gap_eV": 3.73, "stable_charges": [0], "transition_levels": []}, "ground_state": {"method": "r²SCAN", "program": "our DFT code", "energy_above_hull_meV_per_atom": 4, "magnetic_order": "none"}, "notes_on_the_results": {"notes": ["The defect is neutral at every Fermi level, with no level found in the gap. No positive state was found to be stable in the gap. No negative state was found to be stable in the gap.", "Counting from the valence-band top, the study from r²SCAN's energies, in the same gap, has no level in the gap.", "At a charge of 0, it has 4 N at 1.96 Å, where Al had 4 N at 1.90 Å.", "HSE06 often makes so wide a gap too narrow, by a few tenths of an eV or, in the widest, by over 2 eV, so levels may lie further from one edge or both than is given, and one just inside the true gap may be missed.", "Another form of this crystal is 1 meV per atom lower, so this one may be unstable to a distortion that this supercell can't hold."]}, "run_times": {"this_property": ["Our DFT code, r²SCAN single point (8 atoms, 120 k-points): 7 s on 4 vCPUs (AMD EPYC).", "Our DFT code, HSE06 single point (8 atoms, 135 k-points): 28 s on 16 vCPUs (AMD EPYC).", "Our DFT code, r²SCAN single point with band energies (8 atoms, 243 k-points, bands at 4 k-points): 7 s on 4 vCPUs (AMD EPYC).", "Our DFT code, r²SCAN DFPT Γ-point phonons, permittivity and Born charges with their ground state (8 atoms, 200 k-points, further k-points of its own for the field's response): 19 s on 16 vCPUs (AMD EPYC).", "pydefect, finite-size charge corrections, 15 runs: 2 to 4 s each on 4 vCPUs (Intel Xeon), summing to 36 s.", "Its runs, timed or not, include those on the perfect crystal, and the semilocal search for the defect's structures."]}}